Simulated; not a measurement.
{"formula": "Fe11O12", "space_group": "P-1", "property": "surface energy and band edges", "of": {"face": "(0 1 0)", "terminations": ["Fe3.5O3 (out of Fe4O3), with O at 0.17 Å beneath it as cut", "0.5 Fe (out of Fe4O3), with Fe3O4 at 2.08 Å, Fe4O3 at 4.20 Å and O at 4.37 Å beneath it as cut"]}, "method": {"name": "r²SCAN+U (U = 2.5 eV on Fe) on a slab", "program": "dft", "known_error": "Magnets with a gap are untested, and on ten faces of other crystals ionisation energies were on average 0.8 eV too low in r²SCAN and 0.4 eV off in HSE06, and up to 1.7 and 1.1 too low. No slab in those tests had a U."}, "notes": ["The slab was started in the crystal's magnetic order, and no other was tried at the face.", "The band edges are the crystal's own, and leave out the face's states in the gap, which either side may hold.", "The moments are sizes, for each element's outermost atoms, however deep those lie. Each is within a sphere whose radius is about 0.4 of its atom's shortest bond, so a change in that bond at the face changes the value by that alone.", "The cut shares one plane's atoms unevenly between the two sides, and a face that ends in a whole plane can have very different values.", "The cut breaks 24.3 Fe–O (1.96 to 2.24 Å) and 2.7 Fe–Fe (2.87 Å) bonds per nm², for the two new faces together.", "The slab's two sides differ, so its energy and stress are their means, and any pair of numbers is in the order of the terminations.", "The slab is bare and stoichiometric. A learned potential (PET-OMat) chose its cut and starting positions, from which r²SCAN+U relaxed it, with its middle held. A reconstruction may have been missed.", "The remaining notes are on the crystal's structure and ground state.", "In our tests on oxides, the gap in r²SCAN with a U missed measured ones by 0.5 eV on average, and was about as often too wide as too narrow.", "r²SCAN+U can choose the wrong magnetic order, or give one to a crystal that really has none."], "caution": "Some of these results are doubtful; see the notes after them.", "structure": {"cell": {"a": 6.153, "b": 6.776, "c": 6.714, "alpha": 72.2, "beta": 63.88, "gamma": 76.33}, "sites": [["Fe", "1a", 0, 0, 0], ["Fe", "2i", 0.0908, 0.3165, 0.1711], ["Fe", "2i", 0.1719, 0.6724, 0.3316], ["Fe", "2i", 0.2678, 0.9974, 0.4784], ["Fe", "2i", 0.3375, 0.3247, 0.6823], ["Fe", "2i", 0.4074, 0.6807, 0.8423], ["O", "2i", 0.0568, 0.6566, 0.0777], ["O", "2i", 0.0848, 0.9947, 0.2646], ["O", "2i", 0.2276, 0.3453, 0.4137], ["O", "2i", 0.2946, 0.6639, 0.5949], ["O", "2i", 0.3824, 0.9866, 0.7466], ["O", "2i", 0.4549, 0.358, 0.9158]], "relaxed_in": "r²SCAN+U (U = 2.5 eV on Fe)", "starting_structure": "a calculated one from the Materials Project", "slab": {"atoms": 138, "thickness_A": 19.2, "surface_cell": {"a": 6.15, "b": 12.06, "gamma": 88.9}}}, "values": {"mean_surface_energy_J_per_m2": 0.88, "ionisation_energy_eV": [3.95, 4.22], "electron_affinity_eV": [2.59, 2.86], "filled_surface_states_above_valence_top_eV": 0.16, "empty_surface_states_below_conduction_bottom_eV": 0.44, "mean_tensile_surface_stress_averaged_over_directions_N_per_m": 2.3, "outer_atoms_move_out_from_slab_middle_A": [{"Fe": {"least": -0.15, "greatest": 0.07}, "O": {"least": 0.03, "greatest": 0.28}}, {"Fe": -2.05}], "moment_within_spheres_of_topmost_atoms_μB": [{"Fe": {"least": 3.28, "greatest": 3.84}}, {"Fe": 3.29}], "their_moment_within_spheres_in_the_crystal_μB": [{"Fe": {"least": 3.41, "greatest": 3.88}}, {"Fe": 3.42}]}, "ground_state": {"method": "r²SCAN+U", "program": "dft", "energy_above_hull_meV_per_atom": 40, "magnetic_order": "antiferromagnetic"}, "notes_on_the_results": {"notes": ["Those differ slightly, which adds to the error of any difference between the runs, and can by itself fail a check.", "Relaxing forms new Fe–O bonds of 1.97 Å in place of severed ones.", "It moves Fe atoms by up to 2.9 Å, so the values are of a face that has rearranged, and may no longer end as it was cut.", "A calculation of the band edges in HSE06 failed.", "In the slab's middle, the orbitals that have a U started from the crystal's own filling. Near its faces they went on from a thinner slab's, which had started from that too. The free atoms were slightly shaken. Some or all of the outer Fe ions ended in another filling than the crystal's. The outer ions' other fillings weren't searched, and one may lie lower.", "Another cut of this face gives 0.81 J/m², as the mean of its two sides.", "Another cut of this face gives 0.84 J/m².", "The remaining notes are on the crystal's structure and ground state.", "The lowest calculated mixture of competing phases rests on the fitted energy of Fe, with which that metal's compounds are usually off by 0.1 eV for each of its atoms, and seldom by over 0.3. Alloys and other metal-rich compounds of Fe are left out in r²SCAN+U, and one of them might lower the mixture."]}, "run_times": {"this_property": ["The learned potential PET-OMat, first guess at the structure, which DFT may not use (46 atoms): 12 s on 4 vCPUs (AMD EPYC).", "The learned potential PET-OMat, screening and relaxations of candidate slabs, 4 runs: from 1.7 min (at most 96 atoms, 1 face) to 13 min (at most 185 atoms, 12 faces) on 16 vCPUs (AMD EPYC), summing to 24 min.", "r²SCAN+U relaxation in a fixed cell, with its SCF unconverged, 3 runs (spin-polarised, cell with vacuum): from 33 min (92 atoms, 6 k-points) to 64 min (138 atoms, 3 k-points) on 16 vCPUs (AMD EPYC), summing to 2.2 h.", "r²SCAN+U relaxation in a fixed cell, unfinished, 2 runs (spin-polarised, cell with vacuum): 6.3 h (138 atoms, 3 k-points) and 7.5 h (92 atoms, 6 k-points) on 32 vCPUs (AMD EPYC).", "r²SCAN+U single point, 12 runs (spin-polarised): from 37 s (92 atoms, 2 k-points, cell with vacuum) to 29 min (138 atoms, 8 k-points, cell with vacuum) on 16 vCPUs, summing to 67 min.", "r²SCAN+U single point (138 atoms, 8 k-points, spin-polarised, cell with vacuum): 19 min on 32 vCPUs (AMD EPYC).", "r²SCAN+U relaxation in a fixed cell, 7 runs (spin-polarised): from 3.3 min (46 atoms, 32 k-points, 7 steps) to 23 min (92 atoms, 6 k-points, cell with vacuum, 9 steps) on 16 vCPUs (AMD EPYC), summing to 90 min.", "r²SCAN+U single point with band energies, 4 runs (spin-polarised): from 24 s (46 atoms, 18 k-points, bands at 1 k-point) to 14 min (138 atoms, 15 k-points, bands at 17 k-points, cell with vacuum) on 16 vCPUs (AMD EPYC), summing to 33 min.", "HSE06 single point with band energies, 2 runs (46 atoms, 18 k-points, bands at 3 k-points, spin-polarised): 2.5 min each on 32 vCPUs (AMD EPYC).", "PBEsol+U single point, 2 runs (46 atoms, 9 k-points, spin-polarised): 16 to 40 s each on 4 vCPUs (AMD EPYC).", "PBEsol+U search for the lowest filling of the orbitals (46 atoms, 9 k-points, spin-polarised, light settings): 2.7 min on 16 vCPUs (AMD EPYC).", "HSE06 single point, with its SCF unconverged, 6 runs (92 atoms, spin-polarised, cell with vacuum): from 23 min (2 k-points) to 57 min (6 k-points) on 32 vCPUs (AMD EPYC), summing to 3.6 h.", "r²SCAN+U relaxation in a fixed cell (92 atoms, 6 k-points, spin-polarised, cell with vacuum, 8 steps): 3.4 h on 32 vCPUs (Intel Xeon).", "Together these used 770 vCPU-hours.", "These runs were for 5 cuts of its faces together."]}}